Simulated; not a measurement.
{"material": "amorphous SiO₂/largely crystalline HfO₂ with an oxide layer of 75% Zr and 25% Al", "family": "dipole layers between amorphous silica and largely crystalline hafnia", "design": {"dopant": "Zr", "codopant": "Al", "share": 25}, "added_cations_1e14_per_cm2": {"Al": 1.81, "Zr": 5.44}, "method": "Learned potentials made this structure. NEP89 quenched the two films, and PET-MAD relaxed them, and then, with every mass set to 25 u, melted the middle of the stack at 5000 K, held it at 3200 K for 4.5 ps, cooled it to 1400 K in 9 ps and then to 100 K, and relaxed it. r²SCAN at 500 eV (PAW, Γ point, dipole correction) then relaxed it for up to 12 steps, towards 0.12 eV/Å. Atoms tagged 0 stayed where the potentials put them, and those tagged 2 moved as one body. The undoped stacks' and crystalline oxides' values were calculated beforehand in the DFT code, with the same PAW files. A threshold shift is the vacuum step of a blank, which is the same stack with a layer of HfO₂, less this stack's.", "check_against_measurements": "This method missed its check: for six elements, differences between mean shifts were 0.32 V off, where 0.25 was allowed and predicting no change gives 0.44. That supports a large change's direction, and not its size. The other quantities are unchecked. Measured with Al alone, in other stacks: +40 mV for each 10¹⁴/cm² (Suarez-Segovia et al., IEEE Electron Device Letters), and +0.12 V for 0.56 nm of its oxide (Zheng et al., IEEE Transactions on Electron Devices, 2022). No measured shift was compared for Zr.", "limits": "There is no silicon channel, gate metal or fixed charge, and the layer was put at the interface by hand. The potentials have no explicit long-range electrostatics. PET-MAD's energies favour large dipoles more than r²SCAN's do, so it probably exaggerates differences between layers. The slab's free faces can set its gap. The melt's height is fixed by an assumed volume for each oxide, which the added thickness mostly repeats.", "note": "This is one small glass. Its step scatters from glass to glass by 0.6 to 1.2 V, depending on the layer, so only the mean of many is a prediction. A state's shares are as the DFT code divides it among the atoms, and another division would give other shares.", "zero_of_the_shifts": "The blank only adds HfO₂ to HfO₂, which should shift nothing, yet its vacuum step lies 0.26 ± 0.05 V from that of the stack with no layer, for an unknown cause. So the zero of these shifts is unsure by about that much, and those from the blank were mostly more negative than the measured ones. This layer's mean shift is negative from the blank and positive from the stack with no layer, so the calculation doesn't show which way it moves a threshold.", "threshold_shift_of_all_cells_V": {"mean": -0.049, "standard_error": 0.066, "cells": 128, "mean_from_the_stack_with_no_layer": 0.216}, "r2SCAN": {"vacuum_step_hafnia_less_silica_eV": -1.641, "slab_gap_eV": 4.023, "highest_filled_state_shares": {"Si": 0.01, "O": 0.94, "Hf": 0.02, "Zr": 0.03, "Al": 0.0}, "lowest_empty_state_shares": {"Si": 0.0, "O": 0.4, "Hf": 0.59, "Zr": 0.01, "Al": 0.0}, "threshold_shift_V": 1.02, "largest_force_left_eV_per_angstrom": 0.118, "dopants": {"Al": {"effective_coordination_number": 4.4, "oxygen_bond_angstrom": 1.776, "share_of_its_oxygens_on_Si": 0.57, "share_of_its_oxygens_on_Hf": 0.29}, "Zr": {"effective_coordination_number": 5.49, "oxygen_bond_angstrom": 2.114, "share_of_its_oxygens_on_Si": 0.4, "share_of_its_oxygens_on_Hf": 0.68}}, "Si_O_Si_bridges": 39, "oxygens_on_one_Si": 18, "O_O_bonds": 0}, "structure_from_the_learned_potentials": {"cell_angstrom": [10.5, 10.5, 29.0], "elements": "Si O O Si Si O O O O Si O O O Si O Si O Si O O O O Si O Si Si Si Si O O Si O O O Si Si Si Si O O O O Si O O O Si O O O O O O O O Si O O O O O O O O O Si O Si O Si O Si O O O Hf O O Hf O Hf Hf Hf O O Hf Hf O Hf O O O Hf O Hf O O O O O Hf Hf O O Hf O Hf O O O O O O Hf Hf O O Hf O O O O O Hf O Hf O O O Hf O Hf O O O Hf Hf O O Hf O O O O O Zr O O Zr O O O O O Zr O O Al Zr O O O O O Zr Zr Al", "tags": "01111010111010101101110001110011001101001000010100111111110111100010000121221121212121122221121111212221221111211112212212112222221221121211212111111111111111111111111", "positions_angstrom": [[6.169, 8.598, 8.549], [0.876, 10.208, 11.356], [9.872, 3.187, 9.773], [9.79, 10.005, 11.083], [8.9, 3.64, 13.468], [3.147, 6.063, 6.79], [3.028, 5.508, 11.27], [7.966, 6.501, 6.046], [5.442, 8.084, 9.895], [7.01, 7.523, 16.859], [0.146, 7.406, 15.042], [3.481, 0.656, 8.209], [1.57, 9.683, 16.055], [1.668, 5.991, 7.48], [6.269, 8.687, 12.308], [1.436, 3.488, 6.181], [3.501, 9.778, 11.816], [1.954, 2.644, 13.04], [7.749, 8.847, 8.74], [7.046, 6.238, 17.855], [4.973, 1.286, 10.232], [1.811, 7.747, 11.375], [9.06, 3.06, 6.526], [9.16, 4.525, 7.171], [2.323, 1.757, 8.397], [10.406, 4.042, 11.045], [4.439, 5.1, 11.954], [1.825, 6.367, 10.563], [2.502, 4.258, 5.168], [5.231, 5.897, 5.39], [8.661, 7.75, 9.518], [10.066, 8.115, 17.531], [0.892, 1.212, 8.919], [1.892, 6.64, 8.96], [6.261, 7.529, 11.199], [9.558, 8.073, 15.975], [6.396, 6.218, 6.534], [1.999, 9.232, 11.987], [6.425, 4.864, 7.471], [9.197, 1.808, 7.56], [7.453, 4.191, 13.954], [5.918, 7.503, 7.389], [6.14, 3.351, 6.894], [2.119, 2.193, 6.845], [5.834, 2.175, 7.963], [2.938, 2.784, 9.546], [3.899, 4.96, 5.817], [3.061, 7.39, 15.564], [10.445, 3.09, 5.586], [4.702, 3.563, 6.145], [1.792, 9.164, 13.614], [3.368, 2.26, 12.228], [0.473, 5.496, 10.665], [1.028, 3.242, 11.867], [5.506, 6.269, 11.824], [4.027, 2.519, 10.747], [4.982, 3.809, 11.071], [9.193, 0.651, 10.066], [7.493, 2.953, 6.011], [8.928, 2.042, 13.308], [7.711, 7.037, 10.638], [9.787, 8.571, 10.3], [1.348, 1.27, 13.563], [9.209, 6.753, 8.378], [0.376, 6.528, 6.559], [5.028, 0.92, 8.628], [8.934, 9.967, 12.465], [9.854, 1.72, 9.042], [5.696, 10.062, 8.128], [9.309, 6.097, 6.929], [1.32, 4.409, 7.54], [4.109, 7.312, 16.742], [7.29, 10.108, 22.015], [5.579, 8.89, 20.201], [2.036, 2.373, 23.78], [5.54, 3.744, 22.305], [5.603, 6.316, 19.823], [6.814, 0.762, 17.758], [3.792, 6.328, 23.408], [1.724, 3.484, 20.203], [2.04, 3.743, 22.307], [5.857, 3.018, 13.806], [9.039, 8.995, 22.308], [8.761, 1.079, 19.532], [5.543, 5.183, 23.831], [5.619, 4.738, 18.343], [0.193, 8.083, 19.47], [7.288, 7.583, 21.823], [0.292, 6.33, 23.408], [0.287, 7.582, 21.823], [9.04, 7.624, 23.781], [3.901, 0.006, 17.554], [1.868, 0.513, 17.569], [5.542, 10.433, 23.83], [0.01, 4.844, 19.115], [9.146, 9.671, 15.668], [1.422, 6.385, 19.42], [0.796, 2.326, 18.078], [2.037, 7.623, 23.783], [3.938, 10.407, 14.655], [2.039, 8.994, 22.309], [7.292, 6.329, 23.407], [3.785, 7.582, 21.824], [9.262, 6.38, 19.578], [0.29, 1.08, 23.405], [0.29, 10.107, 22.017], [0.209, 1.724, 19.86], [2.446, 0.976, 19.578], [5.068, 1.096, 19.822], [2.029, 1.654, 15.985], [0.286, 2.331, 21.821], [1.947, 4.449, 16.822], [7.458, 8.666, 17.954], [0.619, 3.208, 16.136], [7.369, 7.435, 19.688], [9.04, 10.433, 23.831], [3.783, 2.331, 21.822], [3.495, 6.698, 19.858], [0.292, 4.859, 22.018], [2.041, 10.432, 23.832], [3.662, 4.847, 19.288], [5.537, 2.374, 23.776], [2.221, 8.798, 20.154], [4.013, 9.915, 19.5], [2.043, 5.181, 23.832], [3.79, 1.08, 23.406], [9.037, 2.374, 23.777], [3.79, 4.858, 22.017], [5.538, 7.624, 23.779], [9.04, 3.745, 22.305], [9.457, 3.5, 20.147], [7.291, 1.081, 23.404], [3.789, 10.107, 22.018], [6.069, 4.263, 16.191], [0.245, 10.307, 18.677], [5.539, 8.995, 22.307], [3.615, 2.78, 19.631], [7.286, 2.334, 21.82], [5.581, 3.522, 20.173], [6.9, 1.932, 19.592], [9.041, 5.183, 23.831], [8.948, 8.816, 20.219], [7.291, 4.86, 22.015], [4.269, 2.994, 17.703], [9.738, 4.384, 17.342], [8.227, 0.374, 14.101], [4.496, 4.58, 13.511], [8.137, 7.298, 15.74], [8.762, 0.064, 17.662], [2.077, 3.642, 14.343], [9.209, 4.363, 12.079], [3.746, 7.925, 18.235], [6.438, 10.071, 14.775], [9.229, 1.709, 16.55], [3.648, 4.054, 15.89], [5.552, 7.913, 16.287], [7.259, 3.413, 18.289], [2.178, 0.255, 14.689], [5.098, 10.145, 12.966], [6.166, 1.338, 12.794], [4.317, 5.735, 16.99], [7.014, 1.955, 15.282], [4.51, 2.329, 15.125], [9.717, 3.948, 14.84], [7.943, 3.567, 16.317], [5.387, 0.723, 16.097], [1.656, 8.2, 15.069]]}, "structure_after_r2SCAN": {"cell_angstrom": [10.5, 10.5, 29.0], "elements": "Si O O Si Si O O O O Si O O O Si O Si O Si O O O O Si O Si Si Si Si O O Si O O O Si Si Si Si O O O O Si O O O Si O O O O O O O O Si O O O O O O O O O Si O Si O Si O Si O O O Hf O O Hf O Hf Hf Hf O O Hf Hf O Hf O O O Hf O Hf O O O O O Hf Hf O O Hf O Hf O O O O O O Hf Hf O O Hf O O O O O Hf O Hf O O O Hf O Hf O O O Hf Hf O O Hf O O O O O Zr O O Zr O O O O O Zr O O Al Zr O O O O O Zr Zr Al", "tags": "01111010111010101101110001110011001101001000010100111111110111100010000121221121212121122221121111212221221111211112212212112222221221121211212111111111111111111111111", "positions_angstrom": [[6.169, 8.598, 8.549], [0.901, 10.107, 11.191], [9.749, 3.21, 9.679], [9.772, 9.984, 11.111], [8.606, 3.6, 13.286], [3.147, 6.063, 6.79], [2.954, 5.336, 11.165], [7.966, 6.501, 6.046], [5.438, 8.079, 9.893], [6.745, 7.27, 16.602], [-0.099, 7.164, 14.743], [3.481, 0.656, 8.209], [1.334, 9.403, 15.852], [1.668, 5.991, 7.48], [6.326, 8.528, 12.329], [1.436, 3.488, 6.181], [3.495, 9.628, 11.77], [1.75, 2.483, 12.886], [7.749, 8.847, 8.74], [6.74, 6.03, 17.659], [4.953, 1.276, 10.22], [1.805, 7.603, 11.367], [9.06, 3.06, 6.526], [9.16, 4.525, 7.171], [2.323, 1.757, 8.397], [10.287, 4.015, 10.967], [4.319, 5.06, 11.965], [1.778, 6.264, 10.52], [2.502, 4.258, 5.168], [5.231, 5.897, 5.39], [8.62, 7.715, 9.522], [9.879, 7.594, 17.304], [0.892, 1.212, 8.919], [1.892, 6.64, 8.96], [6.23, 7.432, 11.168], [9.329, 7.732, 15.766], [6.396, 6.218, 6.534], [1.976, 9.122, 11.864], [6.425, 4.864, 7.471], [9.197, 1.808, 7.56], [7.114, 4.125, 13.631], [5.918, 7.503, 7.389], [6.14, 3.351, 6.894], [2.119, 2.193, 6.845], [5.834, 2.175, 7.963], [2.955, 2.807, 9.519], [3.899, 4.96, 5.817], [2.807, 7.106, 15.298], [10.445, 3.09, 5.586], [4.702, 3.563, 6.145], [1.659, 9.026, 13.464], [3.236, 2.186, 12.174], [0.407, 5.442, 10.597], [0.881, 3.094, 11.689], [5.38, 6.213, 11.769], [3.978, 2.461, 10.743], [4.969, 3.684, 11.261], [9.213, 0.638, 10.076], [7.493, 2.953, 6.011], [8.64, 2.013, 13.107], [7.639, 6.906, 10.55], [9.685, 8.515, 10.39], [1.183, 1.087, 13.369], [9.209, 6.753, 8.378], [0.376, 6.528, 6.559], [5.028, 0.92, 8.628], [9.003, 9.981, 12.537], [9.854, 1.72, 9.042], [5.696, 10.062, 8.128], [9.309, 6.097, 6.929], [1.32, 4.409, 7.54], [3.828, 7.112, 16.513], [6.93, 9.824, 21.768], [5.231, 8.639, 19.954], [1.676, 2.089, 23.534], [5.18, 3.46, 22.058], [5.26, 6.073, 19.594], [6.488, 0.574, 17.573], [3.432, 6.044, 23.161], [1.339, 3.204, 19.928], [1.68, 3.459, 22.06], [5.574, 2.873, 13.546], [8.679, 8.711, 22.061], [8.427, 0.818, 19.284], [5.183, 4.899, 23.584], [5.301, 4.508, 18.142], [-0.13, 7.811, 19.233], [6.929, 7.299, 21.577], [-0.068, 6.046, 23.161], [-0.073, 7.298, 21.576], [8.68, 7.34, 23.534], [3.572, -0.154, 17.363], [1.496, 0.23, 17.34], [5.182, 10.149, 23.584], [-0.331, 4.593, 18.965], [8.931, 9.331, 15.58], [1.104, 6.11, 19.242], [0.332, 1.98, 17.793], [1.677, 7.339, 23.536], [3.744, 10.266, 14.591], [1.679, 8.71, 22.062], [6.932, 6.045, 23.16], [3.425, 7.298, 21.578], [8.902, 6.105, 19.412], [-0.07, 0.796, 23.158], [-0.07, 9.823, 21.77], [-0.134, 1.436, 19.62], [2.064, 0.734, 19.335], [4.735, 0.863, 19.603], [1.698, 1.409, 15.792], [-0.074, 2.047, 21.574], [1.676, 4.184, 16.651], [7.203, 8.435, 17.679], [0.329, 3.016, 15.932], [7.047, 7.191, 19.454], [8.68, 10.149, 23.584], [3.424, 2.047, 21.575], [3.168, 6.451, 19.588], [-0.068, 4.575, 21.771], [1.681, 10.148, 23.585], [3.32, 4.572, 19.09], [5.177, 2.09, 23.53], [1.876, 8.544, 19.913], [3.674, 9.69, 19.275], [1.683, 4.897, 23.586], [3.43, 0.796, 23.159], [8.677, 2.09, 23.53], [3.43, 4.574, 21.771], [5.178, 7.34, 23.532], [8.68, 3.461, 22.058], [9.078, 3.223, 19.932], [6.931, 0.797, 23.157], [3.429, 9.823, 21.771], [5.777, 4.22, 15.993], [-0.13, 9.963, 18.413], [5.18, 8.711, 22.06], [3.285, 2.534, 19.362], [6.926, 2.05, 21.574], [5.247, 3.273, 19.946], [6.582, 1.71, 19.362], [8.681, 4.899, 23.584], [8.602, 8.557, 19.972], [6.931, 4.576, 21.768], [4.055, 2.744, 17.462], [9.445, 4.112, 17.186], [8.106, 0.385, 14.139], [4.218, 4.585, 13.522], [7.894, 6.966, 15.526], [8.383, -0.201, 17.423], [1.765, 3.496, 14.176], [9.11, 4.383, 11.995], [3.428, 7.756, 17.981], [6.29, 10.026, 14.822], [8.865, 1.323, 16.062], [3.366, 3.976, 15.606], [5.287, 7.64, 16.022], [6.945, 3.194, 18.056], [1.968, 0.054, 14.523], [5.055, 9.898, 13.007], [5.95, 1.118, 12.702], [3.971, 5.554, 16.882], [6.67, 1.957, 15.084], [4.187, 2.264, 14.882], [9.354, 3.851, 14.717], [7.605, 3.496, 16.108], [5.026, 0.714, 15.996], [1.405, 7.96, 14.825]]}, "run_times": ["melt and quench of 2 cells with the learned potential PET-MAD, 64 runs (167 atoms): 2,811 to 7,148 s each on 4 vCPUs (AMD EPYC, Intel Xeon).", "r²SCAN relaxation, 128 runs (167 atoms): 130 to 963 s each on 16 vCPUs (AMD EPYC, Intel Xeon).", "HSE06 single point, 4 runs (167 atoms): 444 to 1,041 s each on 16 vCPUs (AMD EPYC, Intel Xeon)."]}